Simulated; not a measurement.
{"formula": "Sr2CeTi2O7", "space_group": "I4/mmm", "property": "orbital make-up of the electronic states", "method": {"name": "r²SCAN+U (U = 1 eV on Ce and 1.4 eV on Ti), with Löwdin's projections of the states", "program": "dft", "known_error": "We haven't tested it with a U on an f shell, and without a U another choice of orbitals often changes a share by 10 to 60% of itself, and typically moves a centre by 0.1 eV, or by 0.3 for an early metal's d and 0.7 for a metal's p."}, "notes": ["The DFT code projects the states on free atoms' orbitals, made orthogonal by Löwdin's method, and our own script averages over energy, so counts and shares are approximate.", "A shell's centre is the mean energy of the middle 80% of its filled states, over all its element's atoms, and its marks are the means around their 10% and 90% points. Its count includes its share of the bonds, so a formally empty shell has one too.", "What a shell has below the lowest energy that is counted, as in the 2s bands of N, O and F, is left out, so its count can be short.", "Energies are from the Fermi level, and states are counted down to −12 eV. A shell may have gaps between its marks, so its centre is a mean and needn't be a level. Weight in a distant band can pull a mark far out, and the centre too.", "The U lowers the filled states of the shell that it acts on and raises the empty ones, so these figures depend on its size.", "Densities of states are of both spins, and are converged to about 5%, except beside narrow peaks and in dips. Those at the Fermi level are averaged over about 0.1 eV, so beside a steep edge they take in its tail.", "The rest of the states lies in shells that aren't named, such as most elements' outer s, or in no orbital, as between the atoms. Most metals' empty p shells aren't projected on, so their neighbours' counts and shares take in part of that weight.", "The empty d shell of Sr is projected on for the shares, and not for the counts.", "The d shells of Sr and Ce are wide enough to take in part of the neighbours' states, so their weight in the filled states and at the Fermi level can be too high.", "These states are calculated without spin–orbit coupling, which would split Ce 4f.", "The remaining notes are on the crystal's structure and ground state.", "r²SCAN+U can choose the wrong magnetic order, or give one to a crystal that really has none."], "caution": "Some of these results are doubtful; see the notes after them.", "structure": {"cell": {"a": 3.937, "c": 20.211}, "sites": [["Sr", "4e", 0, 0, 0.1835], ["Ce", "2a", 0, 0, 0], ["Ti", "4e", 0, 0, 0.4016], ["O", "2b", 0, 0, 0.5], ["O", "4e", 0, 0, 0.3053], ["O", "8g", 0, 0.5, 0.0916]], "relaxed_in": "r²SCAN+U (U = 1 eV on Ce and 1.4 eV on Ti)", "starting_structure": "a calculated one, made by putting other elements into a structure from the Materials Project or the Crystallography Open Database and relaxing it with the learned potential PET-OMat"}, "values": {"filled_shells": {"Ce 5d": {"electrons_per_atom": 1.1, "centre_eV": -6.15, "lower_mark_eV": -7.5, "upper_mark_eV": -4.1}, "Ce 4f": {"electrons_per_atom": 1.2, "centre_eV": -2.0, "lower_mark_eV": -4.4, "upper_mark_eV": -1.6}, "Ti 3d": {"electrons_per_atom": 2.0, "centre_eV": -5.55, "lower_mark_eV": -7.3, "upper_mark_eV": -0.4}, "O 2p": {"electrons_per_atom": 5.1, "centre_eV": -5.48, "lower_mark_eV": -7.2, "upper_mark_eV": -4.1}}, "states_at_the_fermi_level_per_eV_per_atom": 0.21, "mean_states_per_eV_per_atom_in_ranges_from_the_fermi_level": {"−1.5 to 0 eV": 0.056, "−0.3 to 0 eV": 0.11, "0 to 0.3 eV": 0.9, "0 to 1.5 eV": 1.06}, "shares_at_the_fermi_level_percent": {"Ce 4f": 78, "Ti 3d": 16, "O 2p": 3, "Ce 5d": 2, "Sr 4d": 1, "the rest": 1}, "states_at_the_fermi_level_per_eV_per_atom_of_its_element": {"Sr 4d": 0.008, "Ce 5d": 0.038, "Ce 4f": 1.95, "Ti 3d": 0.2, "O 2p": 0.01}}, "ground_state": {"method": "r²SCAN+U", "program": "dft", "energy_above_hull_meV_per_atom": 27, "magnetic_order": "antiferromagnetic"}, "notes_on_the_results": {"notes": ["Averaged over about 0.1 eV, the curve that gives the ranges' means has 0.453 at its own Fermi level, so the figures at the Fermi level depend much on how the states are smeared and sampled.", "Within 1.5 eV of the Fermi level the density of states, per eV and atom and averaged over about 0.1 eV, is highest (2.46) at +1.05 eV. It stays above half of that from +0.93 to +1.38 eV. Unaveraged, it is under 0.002, as in a gap or a very light band, from about −1.79 to −0.89 eV.", "The remaining notes are on the crystal's structure and ground state.", "In its magnetic order, a distortion strains the crystal by up to 0.4%, which is averaged out in the structure that is given.", "The electrons with a U may settle in several states, and this is the lowest that a search found in this cell.", "The ground state's Fermi level lies about 0.9 eV above a gap of about 0.8 eV, with 2 electrons between them for every 24 atoms.", "The crystal comes out as a metal with its U, which suits insulators: a U favours moments, and an order of charges or orbitals that would open a gap can be missed."]}, "run_times": {"this_property": ["r²SCAN+U single point with density of states, 2 runs (24 atoms, 405 k-points, 2,601-point k-mesh for the density of states, spin-polarised): 8.7 to 9.3 min each on 16 vCPUs (Intel Xeon).", "Of these, the runs added for the analysis of the shells (methods run: r²SCAN+U) used 2.3 vCPU-hours.", "Of these, the runs added for the analysis of the Fermi level (methods run: r²SCAN+U) used 2.5 vCPU-hours.", "A calculation may also rest on runs that weren't added for it."]}}